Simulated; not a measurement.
{"formula": "CaMgSi2O6", "space_group": "C2/c", "property": "point defect", "of": {"defect": "Ca on Mg's site"}, "method": {"name": "DD-RSH-CAM supercell at one k-point, with the atoms held where r²SCAN left them after a search in PBEsol, and corrected for its size", "program": "VASP 6.6.1, with our DFT code for the band gap and the permittivities, and pydefect 0.10.1 for the correction"}, "notes": ["Charges from +2 to −2 were calculated, in a supercell of 60 atoms whose images lie 9.6 Å apart. There, at one mean-value k-point, away from Γ, VASP relaxed 17 defect structures with PBEsol, and then, with r²SCAN, the best at each charge that the defect held. A relaxation stops, often at its first step in the second functional, once it is predicted to gain under 4 meV more in the first or 8 meV in the second, and that gain is counted. One that runs out of steps may have up to 50 meV left. The size correction (after Kumagai and Oba) uses a static permittivity of 6.0 to 7.0 by axis.", "VASP then ran DD-RSH-CAM on four of the defect's structures and on the perfect cell, with the atoms held. Those are the states that were stable in r²SCAN or might become so, and the hybrid hasn't tested any other charge. The valence-band top is the perfect cell's highest level, moved by r²SCAN's step from its k-point to the true top, and the gap of 9.0 eV is DD-RSH-CAM's by our DFT code. DD-RSH-CAM's share of exact exchange falls from 100% at short range to 38% at long range, which is the inverse of the crystal's electronic permittivity, and is half way between at 0.3 Å.", "An electron that might trap itself beside it wasn't sought. Only the nearest neighbours are listed, so longer bonds may be left out.", "In our tests on nine oxides of Zn, Cd or main-group metals, DD-RSH-CAM's gap was always wider than the measured one, by 0.7 eV on average. So this gap may be too wide, and levels may lie nearer one edge or both than is given.", "The remaining notes are on the crystal's structure and ground state.", "The gap in r²SCAN is typically 20 to 30% too narrow, by our tests."], "caution": "Some of these results are doubtful; see the notes after them.", "structure": {"cell": {"a": 10.012, "b": 9.699, "c": 5.505, "beta": 110.84}, "sites": [["Ca", "4e", 0, 0.107, 0.25], ["Mg", "4e", 0, 0.7601, 0.25], ["Si", "8f", 0.1996, 0.417, 0.1987], ["O", "8f", 0.1143, 0.2751, 0.1114], ["O", "8f", 0.1272, 0.096, 0.6861], ["O", "8f", 0.1547, 0.4882, 0.4315]], "relaxed_in": "r²SCAN", "starting_structure": "a calculated one from the Materials Project"}, "values": {"host_band_gap_eV": 9.04, "stable_charges": [1, 0], "transition_levels": [{"charges": "+1/0", "above_valence_band_eV": 2.2, "below_conduction_band_eV": 6.85}]}, "ground_state": {"method": "r²SCAN", "program": "our DFT code", "energy_above_hull_meV_per_atom": 80, "magnetic_order": "none"}, "notes_on_the_results": {"notes": ["As the Fermi level rises through the gap, the defect's charge goes from +1 to 0. (+1/0) lies 2.20 eV above the valence-band top and 6.85 eV below the conduction-band bottom. No negative state was found to be stable in the gap.", "Counting from the valence-band top, the study from r²SCAN's energies, in HSE06's gap of 6.5 eV, has (+1/0) at 1.22 eV. That puts (+1/0) 5.28 eV below HSE06's conduction-band bottom. That study's energy at a charge of +1 isn't plain r²SCAN's, whose self-interaction tends to spread a carrier. The trapped hole's energy is taken from its orbital, as calculated in the same structure without that carrier.", "At a charge of 0, it has 6 O at 2.26 to 2.51 Å, where Mg had 4 O at 1.94 to 2.00 Å, and lies 0.5 Å off the site. At a charge of +1, with one unpaired electron and 88% of the atoms' spin on one O, it has 6 O at 2.20 to 2.55 Å, where Mg had 4 O at 1.94 to 2.00 Å, and lies 0.5 Å off the site.", "At a charge of +1, DD-RSH-CAM leaves a force of 1.3 eV/Å, net of any in the perfect cell, on an atom, so that state might gain up to some tenths of an eV by relaxing. With self-interaction taken out, the study in r²SCAN traps a hole 1.22 eV from the valence-band top, at a charge of +1. Methods can differ by half an eV or more on such a carrier, even on one structure.", "The remaining notes are on the crystal's structure and ground state.", "The crystal lies 80 meV per atom above another structure of this formula, a measured one (COD 1000007) in space group C2/c too but with its atoms arranged differently."], "on_the_method": {"known_error": "This sort of defect wasn't checked systematically, but donors' levels deeper than 0.1 eV were 0.4 eV from measured ones on average, and anion vacancies' 0.2 eV."}}, "run_times": {"this_property": ["Our DFT code, r²SCAN DFPT permittivity and Born charges with their ground state (20 atoms, 36 k-points, further k-points of its own for the field's response): 23 s on 16 vCPUs (Intel Xeon).", "Our DFT code, RPA@r²SCAN dielectric matrix at one q-point with its ground state (20 atoms, 2 k-points, 1,042 empty bands, 150 eV screening cutoff): 13 s on 16 vCPUs (AMD EPYC).", "Our DFT code, DD-RSH-CAM single point (20 atoms, 24 k-points): 24 s on 16 vCPUs (AMD EPYC).", "Our DFT code, DD-RSH-CAM's screened stand-in single point with band energies (20 atoms, 24 k-points, bands at 1 k-point): 72 s on 16 vCPUs (Intel Xeon).", "Our DFT code, r²SCAN single point (20 atoms, 36 k-points): 12 s on 4 vCPUs (AMD EPYC).", "Our DFT code, HSE06 single point with band energies (20 atoms, 24 k-points, bands at 1 k-point): 49 s on 16 vCPUs (AMD EPYC).", "Our DFT code, r²SCAN single point with band energies (20 atoms, 75 k-points, bands at 4 k-points): 17 s on 4 vCPUs (AMD EPYC).", "Our DFT code, r²SCAN DFPT Γ-point phonons, permittivity and Born charges with their ground state (20 atoms, 36 k-points, further k-points of its own for the field's response): 26 s on 16 vCPUs (AMD EPYC).", "pydefect, finite-size charge corrections, 23 runs: 2 to 3 s each on 4 vCPUs (AMD EPYC), summing to 58 s.", "Its runs, timed or not, include those on the perfect crystal, and the semilocal search for the defect's structures."]}}